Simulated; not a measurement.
{"formula": "Cs2CoPt2Se4", "space_group": "Fmmm", "property": "a calculation that gave no result", "of": {"calculation": "magnetocrystalline anisotropy", "settings": {"functional": "r2SCAN", "self-consistent": false}}, "method": {"name": "magnetocrystalline anisotropy, for the crystal as relaxed in r²SCAN+rVV10", "program": "dft"}, "notes": ["The remaining notes are on the crystal's structure and ground state.", "r²SCAN's large moments can open a gap in a chalcogenide or pnictide of Fe, Co or Ni that is really a metal, as FeSe is, though a real gap may also be over twice as wide.", "r²SCAN+rVV10 can choose the wrong magnetic order, or give one to a crystal that really has none."], "caution": "The crystal's structure or ground state is in some doubt; see the notes after the results.", "structure": {"cell": {"a": 6.671, "b": 10.647, "c": 14.231}, "sites": [["Cs", "8i", 0, 0, 0.3467], ["Co", "4a", 0, 0, 0], ["Pt", "8e", 0.25, 0.25, 0], ["Se", "16m", 0, 0.1651, 0.111]], "relaxed_in": "r²SCAN+rVV10", "starting_structure": "a calculated one, made by putting other elements into a structure from the Materials Project or the Crystallography Open Database and relaxing it with the learned potential PET-OMat"}, "ground_state": {"method": "r²SCAN+rVV10", "program": "dft", "energy_above_hull_meV_per_atom": 34, "magnetic_order": "antiferromagnetic"}, "notes_on_the_results": {"notes": ["The anisotropy is not settled, since second variation comes out unstable, and self-consistent runs alone aren't made for an order of so low a symmetry. The finest k-mesh has 32 points, with a smearing of 0.05 eV. An unstable response may be the method's fault, or the calculated collinear order may be no minimum.", "The remaining notes are on the crystal's structure and ground state.", "In its magnetic order, a distortion strains the crystal by up to 2.4% and shifts atoms by up to 0.04 Å, which is averaged out in the structure that is given."]}, "run_times": {"this_calculation": ["r²SCAN single point with force-theorem magnetic anisotropy, stopped by an error, 3 runs (18 atoms, 32 k-points, spin-polarised): 1.7 to 4.7 min each on 16 vCPUs, summing to 8.3 min.", "r²SCAN single point (18 atoms, 32 k-points, spin-polarised): 1.9 min on 16 vCPUs (AMD EPYC).", "pymatgen, Ewald sums of magnetic dipoles: 1 s on 4 vCPUs (Intel Xeon).", "Together these used 2.7 vCPU-hours."]}}